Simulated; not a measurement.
{"formula": "Tb3CuSiSe7", "space_group": "P6_3", "property": "point defect", "of": {"defect": "Co on Cu's site"}, "method": {"name": "r²SCAN supercell at one k-point, searched from several starting structures in PBEsol, corrected for its size, and set against HSE06's band edges", "program": "VASP 6.6.1, with our DFT code for the band edges and the permittivity, and pydefect 0.10.1 for the correction", "known_error": "Twenty-nine levels of Ti to Cu, nearly all in tetrahedral semiconductors, were 0.2 eV from measured ones on average, but both in gaps of over 3.5 eV were 0.8 too high; formation energies were 0.5 eV off for Schottky and Frenkel pairs, nearly all in halides, and a like calculation of neutral oxygen vacancies was 0.8 eV off."}, "notes": ["Charges from +4 to −2 were calculated, in a supercell of 48 atoms whose images lie 10.3 Å apart. There, at one mean-value k-point, away from Γ, VASP relaxed 37 defect structures with PBEsol, and then, with r²SCAN, the best at each charge that the defect held. A relaxation stops, often at its first step in the second functional, once it is predicted to gain under 4 meV more in the first or 8 meV in the second, and that gain is counted. One that runs out of steps may have up to 50 meV left. The size correction (after Kumagai and Oba) uses a static permittivity of 15.8 to 17.4 by axis.", "Aligned by the mean electrostatic potential, HSE06's valence-band top lies 0.39 eV below r²SCAN's, and its conduction-band bottom 0.12 eV above r²SCAN's, whose gap is 1.84 eV with the supercell's settings. The 4f electrons of Tb are held in the core, so any band edge, level or trapping that they would bring is left out. Unless it is said below, a deep level stays put while those edges move, so its depth changes by that edge's shift.", "Where Co has a partly filled d or f shell, its levels are less sure, since r²SCAN misplaces such a shell.", "The remaining notes are on the crystal's structure and ground state.", "Tb is calculated as trivalent, with its 4f electrons held in the core, so their moment and levels are left out. Its PAW file is pslibrary's, regenerated with an added f projector that was set by agreement with VASP.", "r²SCAN puts Cu's and Ag's filled d levels too high, so such a compound's gap is typically 0.6 to 1.1 eV too narrow, and can close."], "caution": "Some of these results are doubtful; see the notes after them.", "structure": {"cell": {"a": 10.329, "c": 6.017}, "sites": [["Tb", "6c", 0.1328, 0.3562, 0], ["Cu", "2a", 0, 0, 0.452], ["Si", "2b", "1/3", "2/3", 0.5903], ["Se", "2b", "1/3", "2/3", 0.2162], ["Se", "6c", 0.0985, 0.2595, 0.468], ["Se", "6c", 0.1017, 0.5794, 0.7425]], "relaxed_in": "r²SCAN", "starting_structure": "a calculated one from the Materials Project"}, "values": {"host_band_gap_eV": 2.35, "stable_charges": [1, 0, -1], "transition_levels": [{"charges": "+1/0", "above_valence_band_eV": 0.92, "below_conduction_band_eV": 1.43}, {"charges": "0/-1", "above_valence_band_eV": 2.35, "below_conduction_band_eV": 0.01}], "formation_energy_with_fermi_level_at_valence_band_top_eV": {"+1": -0.35, "0": 0.57, "-1": 2.92, "-2": 5.63}, "formation_energy_with_fermi_level_in_mid_gap_eV": 0.57, "growth_for_these_energies": {"favours_the_defect": "most", "chemical_potentials_from_elements_at_0_K_eV": {"Co": -0.24, "Cu": -0.33}, "in_equilibrium_with": ["solid Tb₂Se₃ (structure by analogy)", "solid SiSe₂ (structure by analogy)", "solid CoSi from the Materials Project", "solid CuCo₂Se₄ (structure by analogy)"]}, "unpaired_electrons": {"+1": 3, "0": 2, "-1": 1}, "capture_of_a_carrier": {"charge_before": 1, "captures": "electron", "zero_phonon_line_eV": 1.43, "relaxation_energy_eV": 0.31, "mean_phonon_energy_meV": 15, "huang_rhys_factor": 20.5, "classical_barrier_to_nonradiative_capture_eV": 1.03, "emission_peak_if_radiative_eV": 1.13, "emission_width_at_300_K_eV": 0.3}}, "ground_state": {"method": "r²SCAN", "program": "our DFT code", "energy_above_hull_meV_per_atom": 0, "magnetic_order_without_4f_moments": "none"}, "notes_on_the_results": {"notes": ["At a charge of +1, with three unpaired electrons and 86% of the atoms' spin on one Co, it has 3 Se at 2.42 Å and 1 Cu at 2.52 Å, where Cu had 3 Se at 2.35 Å, and lies 0.8 Å off the site. At a charge of 0, with two unpaired electrons and 96% of the atoms' spin on one Co, it has 3 Se at 2.40 Å and 1 Cu at 2.59 Å, where Cu had 3 Se at 2.35 Å, and lies 0.5 Å off the site. At a charge of −1, with one unpaired electron and 85% of the atoms' spin on one Co, it has 3 Se at 2.34 Å and 2 Cu at 2.77 to 2.83 Å, where Cu had 3 Se at 2.35 Å and 1 Cu at 3.01 Å.", "At a charge of +1 the defect can capture an electron from the conduction-band bottom, which frees 1.43 eV. The atoms then move, by 3.7 amu^½ Å in mass-weighted distance, and give 0.31 eV to phonons, so the emission peaks at 1.13 eV. Of that relaxation, 0.12 eV is the correction for the cell's size, mostly for the ions' polarisation beyond it. The motion and its forces are only those within the cell. By the forces that set off that motion, the phonons' mean energy is 15 meV, and so the Huang–Rhys factor is 20. That makes the band 0.16 eV wide at half its height in the cold, and 0.30 eV at 300 K. The two states' parabolas cross 1.0 eV up, which is the classical barrier to capture without light. Any error in HSE06's gap passes into these energies. Stiff modes rule the phonons' mean energy, so the Huang–Rhys factor is a lower bound. This isn't the light of a transition within Co's own d or f shells, which wasn't calculated. In our tests in GaN, this method's emission peaks were 0.15 to 0.9 eV too low.", "These numbers aren't settled, and are only for information. With the Fermi level at the valence-band top, the formation energy came out at −0.17 eV at a charge of +2.", "With the Fermi level less than 0.35 eV above the valence-band top its energy is below zero, so it would form until it had pushed the Fermi level back.", "At a charge of −2, where it isn't stable, the last carriers may be the band's own, which only so small a cell holds near the defect. The level (0/−1) lies inside r²SCAN's own conduction band, and would leave the gap if it moved with that edge to HSE06's. The level (0/−1) lies so near the conduction-band bottom that the charge −1 may not be stable. Only the nearest neighbours are listed, so longer bonds may be left out."]}, "run_times": {"this_property": ["Our DFT code, r²SCAN single point (24 atoms, 36 k-points): 37 s on 4 vCPUs (Intel Xeon).", "Our DFT code, HSE06 single point with band energies (24 atoms, 36 k-points, bands at 2 k-points): 7.5 min on 32 vCPUs (Intel Xeon).", "Our DFT code, r²SCAN single point with band energies (24 atoms, 45 k-points, bands at 4 k-points): 41 s on 4 vCPUs (Intel Xeon).", "Our DFT code, r²SCAN DFPT Γ-point phonons, permittivity and Born charges with their ground state (24 atoms, 45 k-points, 288-point k-mesh for the field's response in a reduced basis): 69 min on 16 vCPUs (AMD EPYC).", "pydefect, finite-size charge corrections, 41 runs: 2 to 4 s each on 4 vCPUs (AMD EPYC), summing to 94 s.", "Its runs, timed or not, include those on the perfect crystal, and any on an element, but not those behind its hull of competing phases."]}}